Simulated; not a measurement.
{"fragment": "Si(CH3)2(OC(CH3)(CHC(CH3)(O)))", "formula": "SiC7H13O2", "face": "Mo(110)", "about": "Part of a network of reactions for the thermal atomic layer deposition of Mo on itself. The slab was cut from the crystal at rev-vdW-DF2's lattice (a = 3.149 Å), and is 6.7 Å thick, with its lowest 50% of atoms held. In rev-vdW-DF2's tests of this slab with Cl, CO and an adatom, a finer k-mesh than the energies' moved an energy of adsorption by up to 0.03 eV (1.5%), a wider cell (where the site was the same) by 0.02 eV (0.8%), and more held layers by 0.02 eV (0.9%), where the percentages are of those energies' mean size. ", "method": "Plane-wave PAW DFT. rev-vdW-DF2 made the structures and vibrations, from starts that learned potentials proposed, and r²SCAN+rVV10, optB88-vdW and RPBE are single points on those structures. optB88-vdW is close kin to rev-vdW-DF2, so their agreement shows little, and RPBE has no dispersion, so it binds large fragments too weakly. A star marks what is adsorbed. Each fragment is alone in its cell on a clean face, where a film that grows is crowded and rough. Energies are electronic, with no zero-point energy unless they say so. The slab is Mo100, with its lowest 50 atoms held, in a cell of 1.75 nm² by 25 Å, with a dipole correction. Its k-mesh is 2×2 shifted for structures and 3×3 for energies, which are extrapolated from a Gaussian smearing of 0.2 eV. Each energy had a search for lower electronic states. rev-vdW-DF2's also tested for a magnet, and the other methods have spin only where it found one. Free molecules and solids were relaxed in rev-vdW-DF2 too, in cells and meshes of their own, and each method has one cutoff for them and the slab. Atoms count as bonded within 1.22 times the sum of their covalent radii plus 0.1 Å, and hollows of different stacking aren't told apart. Wavenumbers are with the slab held still, so by the reduced mass the stretch of a bond to one of its atoms is too low, by up to about half where that atom is much the lighter.", "search": "The learned potential PET-MAD relaxed 112 starts, which were made by docking it at random sites. It then tried 96 changes to the lowest. Another learned potential relaxed 144 more starts. DFT relaxed 4 of the proposed structures.", "known_errors": ["Against 9 binding energies of H, O and small molecules on Ru, Rh and Ir, derived from measurements, the mean absolute error was 0.33 eV (29% of the mean size) in rev-vdW-DF2, 0.49 (43%) in r²SCAN+rVV10, 0.33 (29%) in optB88-vdW and 0.29 (25%) in RPBE. In rev-vdW-DF2, all of them were too strong. RPBE's error is mostly that of NH₃ and two alkanes, which it binds too weakly or not at all. In rev-vdW-DF2, 7 differences between them of over 0.2 eV (0.61 on average) were 25% off, and 100% had the right sign. So rev-vdW-DF2 missed our pass mark (0.2 eV and 25%, with differences under 50% off and 85% right in sign). Trends between faces are barely tested. No measured case had a halogen, a precursor or a large ligand, or was on Mo or a compound.", "A random 75 early fragments were searched again, about three times as hard and from another seed. In rev-vdW-DF2 that found a state over 0.1 eV lower (3% of a mean formation energy) in 6 of them, by at most 0.8 eV. The larger ones among them had had about 50 to 65 starts on PET-MAD, where later ones have 112."], "first_starts_that_became_something_else_on_PET-MAD": {"Si(C(CH3)(CHC(CH3)(O))(O))(CH3)2*": 1, "CH3CCHC(CH3)O* + Si(CH3)2(O)*": 1}, "formation_energy_eV": {"reaction": "7 CH4(g) + 2 H2O(g) + SiH4(g) → Si(CH3)2(OC(CH3)(CHC(CH3)(O)))* + 11.5 H2(g)", "rev-vdW-DF2": 1.79, "r²SCAN+rVV10": 2.16, "optB88-vdW": 1.75, "RPBE": 5.54, "range": "3.79 eV, 135% of their mean size (0.41 eV without RPBE)", "signs": "agree"}, "in_rev-vdW-DF2": {"bonded": "C to 1 Mo (×2); O to 2 Mo (×2); C to 2 Mo; Si to 3 Mo", "bonds_to_the_slab_Å": {"C5–Mo(s)": [2.24], "O6–Mo(s)": [2.11, 2.2], "C7–Mo(s)": [2.46, 2.53], "C9–Mo(s)": [2.23], "O14–Mo(s)": [2.2, 2.35], "Si15–Mo(s)": [2.65, 2.75, 2.78]}, "own_bonds_Å": {"C1–C5": 1.51, "C5–O6": 1.41, "C5–C7": 1.46, "C7–C9": 1.48, "C9–C10": 1.51, "C9–O14": 1.48, "O14–Si15": 1.87, "Si15–C16": 1.88, "Si15–C20": 1.91}, "bader_charge_e": -1.58, "bader_charges_e": {"C1": 0.04, "C5": 0.31, "O6": -1.08, "C7": -0.23, "C9": 0.16, "C10": 0.03, "O14": -1.25, "Si15": 1.71, "C16": -0.7, "C20": -0.74}, "work_function_eV": {"clean": 4.84, "with_it": 4.14}, "d_band_centre_of_the_bonded_atoms_when_clean_eV": -0.2, "largest_move_of_a_slab_atom_Å": 0.16, "wavenumbers_cm-1": "81 103 114 124 132 149 167 169 193 200 206 222 230 249 252 269 279 306 333 352 392 406 456 489 538 614 621 657 698 709 724 755 768 818 837 887 975 996 1009 1032 1102 1156 1211 1224 1264 1316 1346 1349 1356 1385 1394 1402 1406 1419 1425 1432 2641 2889 2899 2933 2937 2947 2973 3005 3008 3009 3019 3036 3037", "poses_and_their_eV_above_it_on_the_structures_mesh": [["C to 1 Mo (×2); O to 2 Mo (×2); C to 2 Mo; Si to 3 Mo", 0.0], ["C to 2 Mo (×3); O to 3 Mo; O to 2 Mo; Si to 3 Mo", 0.12]], "structure_Å": "C1 0.00 0.00 3.17; H2 -0.18 0.56 4.10; H3 -0.10 -1.08 3.37; H4 1.04 0.20 2.85; C5 -0.97 0.45 2.10; O6 -0.75 1.77 1.68; C7 -2.35 -0.04 2.16; H8 -2.41 -0.96 2.75; C9 -3.66 0.64 2.07; C10 -4.63 0.34 3.19; H11 -4.29 0.76 4.15; H12 -5.63 0.74 2.96; H13 -4.72 -0.75 3.30; O14 -3.53 2.09 1.82; Si15 -4.29 3.76 2.19; C16 -5.31 3.59 3.76; H17 -6.20 2.96 3.62; H18 -4.71 3.20 4.60; H19 -5.66 4.60 4.03; C20 -2.69 4.60 2.77; H21 -1.97 5.08 2.05; H22 -2.98 5.43 3.43; H23 -2.08 3.86 3.32; Mo(s) -1.09 -0.55 0.10; Mo(s) -2.00 2.25 0.05; Mo(s) 0.72 2.08 0.08; Mo(s) -3.79 -0.41 0.11; Mo(s) -4.75 2.17 -0.01; Mo(s) -5.61 4.68 0.09; Mo(s) -2.88 4.80 0.03"}, "run_times": ["a search for a fragment's poses with the learned potential PET-MAD (123 atoms): 888 s on 16 vCPUs (AMD EPYC).", "relaxations with a learned potential, and not DFT (123 atoms): 27 s on one shared H100.", "rev-vdW-DF2 relaxation of a slab, 5 runs (100 to 123 atoms): 112 to 717 s each on 16 vCPUs (AMD EPYC, Intel Xeon).", "rev-vdW-DF2 single point on a slab, with a search for lower electronic states, 3 runs (100 to 123 atoms): 64 to 610 s each on 16 vCPUs (AMD EPYC).", "r²SCAN+rVV10 single point on a slab, with a search for lower electronic states, 2 runs (100 to 123 atoms): 253 to 459 s each on 16 vCPUs (AMD EPYC).", "optB88-vdW single point on a slab, with a search for lower electronic states, 2 runs (100 to 123 atoms): 78 to 135 s each on 16 vCPUs (AMD EPYC).", "RPBE single point on a slab, with a search for lower electronic states, 2 runs (100 to 123 atoms): 63 to 105 s each on 16 vCPUs (AMD EPYC).", "rev-vdW-DF2 force constants of an adsorbate by finite differences in the DFT code, 4 runs (123 atoms): 1,278 to 4,123 s each on 16 vCPUs (AMD EPYC, Intel Xeon)."]}